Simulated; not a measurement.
{"formula": "La2N2S", "space_group": "C2/c", "property": "Raman spectrum", "method": {"name": "harmonic modes at Γ, from force constants, Born charges and Raman tensors by perturbation theory in r²SCAN, with Placzek's formula for a powder's areas at 532 nm and 300 K, off resonance", "program": "The DFT code, with our own scripts for the modes, their symmetries and their areas", "known_error": "In our tests on 40 insulators, half of 110 measured Raman lines were met within 1.4%, and nine in ten within 7%; the line of largest area was the one that is measured strongest in 8 of 10 crystals (whose spectra we took from memory), and no efficiency was set against a measured one."}, "notes": ["Strongest means of largest area. Widths aren't calculated, and a narrow line may stand taller.", "Only a few kinds of bond are examined in naming a mode's motion, so it may also stretch others."], "caution": "Some of these results are doubtful; see the notes after them.", "structure": {"cell": {"a": 13.891, "b": 4.204, "c": 6.689, "beta": 101.44}, "sites": [["La", "8f", 0.1432, 0.2147, 0.146], ["N", "8f", 0.221, 0.366, 0.5303], ["S", "4e", 0, 0.7248, 0.25]], "relaxed_in": "r²SCAN", "starting_structure": "a calculated one from the Alexandria database"}, "values": {"lines_allowed_by_symmetry": 15, "strongest_line_cm-1": 1052, "strongest_line_percent_of_area": 73, "strongest_line_efficiency_1e-9_per_cm_per_sr": 25000, "total_efficiency_1e-9_per_cm_per_sr": 35000, "lines": [{"frequency_cm-1": 80, "symmetry": "Bg", "area_percent_of_strongest": "<1", "kinetic_energy_and_motion": "La 98%"}, {"frequency_cm-1": 84, "symmetry": "Ag", "area_percent_of_strongest": 2, "kinetic_energy_and_motion": "La 99%"}, {"frequency_cm-1": 121, "symmetry": "Ag", "area_percent_of_strongest": "<1", "kinetic_energy_and_motion": "La 98%"}, {"frequency_cm-1": 128, "symmetry": "Bg", "area_percent_of_strongest": 2, "kinetic_energy_and_motion": "La 99%"}, {"frequency_cm-1": 175, "symmetry": "Bg", "area_percent_of_strongest": 2, "kinetic_energy_and_motion": "La 93%"}, {"frequency_cm-1": 183, "symmetry": "Ag", "area_percent_of_strongest": 13, "kinetic_energy_and_motion": "S 59%, La 40%"}, {"frequency_cm-1": 205, "symmetry": "Ag", "area_percent_of_strongest": 12, "kinetic_energy_and_motion": "La 60%, S 39%"}, {"frequency_cm-1": 224, "symmetry": "Bg", "area_percent_of_strongest": "<1", "kinetic_energy_and_motion": "S 92%"}, {"frequency_cm-1": 244, "symmetry": "Bg", "area_percent_of_strongest": "<1", "kinetic_energy_and_motion": "S 97%"}, {"frequency_cm-1": 333, "symmetry": "Ag", "area_percent_of_strongest": "<1", "kinetic_energy_and_motion": "N 98%; turns N₂ groups"}, {"frequency_cm-1": 348, "symmetry": "Bg", "area_percent_of_strongest": "<1", "kinetic_energy_and_motion": "N 97%; turns N₂ groups"}, {"frequency_cm-1": 394, "symmetry": "Ag", "area_percent_of_strongest": 1, "kinetic_energy_and_motion": "N 100%; turns N₂ groups"}, {"frequency_cm-1": 412, "symmetry": "Bg", "area_percent_of_strongest": "<1", "kinetic_energy_and_motion": "N 98%; turns N₂ groups"}, {"frequency_cm-1": 1052, "symmetry": "Ag", "area_percent_of_strongest": 100, "kinetic_energy_and_motion": "N 100%; stretches N–N"}, {"frequency_cm-1": 1060, "symmetry": "Bg", "area_percent_of_strongest": 1, "kinetic_energy_and_motion": "N 100%; stretches N–N"}], "optical_modes_by_where_symmetry_allows_them": {"Raman": "7Ag + 8Bg", "infrared": "6Au + 6Bu"}, "mean_electronic_permittivity": 8.39}, "ground_state": {"method": "r²SCAN", "program": "dft", "energy_above_hull_meV_per_atom": 0, "magnetic_order": "none"}, "notes_on_the_results": {"notes": ["In the vibration at 1052 cm⁻¹, with the largest move of an atom taken as 0.1 Å, the first-order changes of length include +0.20 Å for N–N (1.38 Å long) and −0.10 to +0.03 Å for La–N (2.28 to 2.66 Å long, and changing most at 2.28).", "With a least direct gap of only 0.96 eV in r²SCAN, the Raman strengths are rough, and in our test a gap of 1.2 eV gave ZnO the wrong strongest line. They grow fast as a gap narrows, so any error in the gap shows in them, and a laser of 2.33 eV that is near the real gap, or above it, gives other strengths, by resonance.", "A separate calculation of its harmonic spectrum, by frozen waves, found no imaginary mode at its own wavevectors.", "The remaining notes are on the crystal's structure and ground state.", "At its size, the gap in r²SCAN is typically 20 to 40% too narrow, by our tests, and can be under half the real one."]}, "run_times": {"this_property": ["r²SCAN DFPT Γ-point phonons, permittivity and Born charges with their ground state (10 atoms, 128 k-points, further k-points of its own for the field's response): 70 s on 16 vCPUs (AMD EPYC).", "r²SCAN DFPT Raman tensors and χ⁽²⁾ with their ground state (10 atoms, 144 k-points, 600-point k-mesh for the density and further k-points of its own for the field's response): 6.3 min on 16 vCPUs (Intel Xeon).", "Together these used 2.0 vCPU-hours."]}}